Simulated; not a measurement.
{"formula": "FePd5Cu4", "space_group": "P4/mmm", "property": "magnetic moments under pressure", "method": {"name": "r²SCAN, from cells of slightly less and more volume with the shape and atoms relaxed, at 0 K", "program": "dft", "known_error": "In our tests of r²SCAN on three strongly magnetic metals, the net moment's fall with pressure was within 12% of the measured one in two of them, but three times too small in YFe₂, and in 29 crystals whose d ln m/d ln V was 1 or more, another meta-GGA found no magnetic order in half, and typically differed by a factor of two in the rest."}, "notes": ["The remaining notes are on the crystal's structure and ground state.", "r²SCAN puts the magnetic metals Cr, Fe and Co too low in energy beside many of their compounds, so one that has been made can seem unstable, most of all where that element is among its competing phases.", "r²SCAN can give a metal moments that are too large, or that the real one lacks, and can choose the wrong order."], "caution": "The crystal's structure or ground state is in some doubt; see the notes after the results.", "values": {"log_moment_slope_with_log_volume": 0.15, "hydrostatic_bulk_modulus_GPa": 174}, "structure": {"cell": {"a": 3.02, "c": 14.651}, "sites": [["Fe", "1a", 0, 0, 0], ["Pd", "1d", 0.5, 0.5, 0.5], ["Pd", "2h", 0.5, 0.5, 0.1003], ["Pd", "2h", 0.5, 0.5, 0.3006], ["Cu", "2g", 0, 0, 0.203], ["Cu", "2g", 0, 0, 0.4009]], "relaxed_in": "r²SCAN", "starting_structure": "a calculated one from the Open Quantum Materials Database"}, "ground_state": {"method": "r²SCAN", "program": "dft", "energy_above_hull_meV_per_atom": 14, "magnetic_order": "ferromagnetic", "kind_of_order_is_decided_in_this_method": false}, "notes_on_the_results": {"notes": ["With 2% less and more volume (steps of 0.02 in ln V), and the shape and atoms relaxed, in the same magnetic order, the pressure changes by +3.66 and −3.30 GPa, which is a bulk modulus of 174 GPa. Each 1% of volume changes a by 0.35% and c by 0.30%.", "The integral of the spin density's size, which is 0.44 μB per atom, changes by −0.31% when squeezed and by +0.28% when stretched, so d ln m/d ln V is 0.15. The net moment changes by −0.007 and +0.006 μB per formula unit.", "The remaining notes are on the crystal's structure and ground state.", "The magnetic order is undecided, since the lowest states are too close to rank with confidence."]}, "run_times": {"this_property": ["r²SCAN relaxation in a fixed cell, 7 runs (10 atoms, 676 k-points, spin-polarised): from 12 s (2 steps) to 38 s (3 steps) on 16 vCPUs, summing to 2.6 min."]}}